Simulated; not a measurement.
{"series": "CH2NCCH* → CHCNCH* + H*, on the clean faces of conductors", "what_changes": "the face", "about": "These values are gathered from the members' own records, and the series may have further members that aren't given here. A pair of members is compared in the methods that have both. The methods disagree on it if two put it in opposite orders, each by more than any stated margin, and it's otherwise too close to tell if one is within that margin. Signs are counted likewise. A percentage is null where the mean size is within the margin. Agreement between methods doesn't show that they're right.", "quantities": [{"quantity": "the reaction's energy, in eV", "methods_and_checks": ["Plane-wave PAW DFT. rev-vdW-DF2 made the structures and vibrations, from starts that learned potentials proposed, and r²SCAN+rVV10, optB88-vdW and RPBE are single points on those structures. optB88-vdW is close kin to rev-vdW-DF2, so their agreement shows little, and RPBE has no dispersion, so it binds large fragments too weakly. A star marks what is adsorbed. Each fragment is alone in its cell on a clean face, where a film that grows is crowded and rough. Energies are electronic, with no zero-point energy unless they say so. Against 9 binding energies of H, O and small molecules on Ru, Rh and Ir, derived from measurements, the mean absolute error was 0.33 eV (29% of the mean size) in rev-vdW-DF2, 0.49 (43%) in r²SCAN+rVV10, 0.33 (29%) in optB88-vdW and 0.29 (25%) in RPBE. In rev-vdW-DF2, all of them were too strong. RPBE's error is mostly that of NH₃ and two alkanes, which it binds too weakly or not at all. In rev-vdW-DF2, 7 differences between them of over 0.2 eV (0.61 on average) were 25% off, and 100% had the right sign. So rev-vdW-DF2 missed our pass mark (0.2 eV and 25%, with differences under 50% off and 85% right in sign). Trends between faces are barely tested. No measured case had a halogen, a precursor or a large ligand, or was on Mo or a compound."], "members": [{"member": "CoAl(110)", "rev-vdW-DF2": -0.53, "r²SCAN+rVV10": -0.61, "optB88-vdW": -0.48, "RPBE": -0.49}, {"member": "Ru(10-11)", "rev-vdW-DF2": 0.11, "r²SCAN+rVV10": 0.0, "optB88-vdW": 0.18, "RPBE": 0.17}], "agreement": {"margin": 0.05, "all methods but RPBE": {"on_each_member's_sign": {"agree": 1, "disagree": 0, "too_close_to_tell": 1}, "on_each_pair's_order": {"agree": 1, "disagree": 0}}, "all methods": {"on_each_member's_sign": {"agree": 1, "disagree": 0, "too_close_to_tell": 1}, "on_each_pair's_order": {"agree": 1, "disagree": 0}}, "r²SCAN+rVV10 against rev-vdW-DF2": {"on_each_member's_sign": {"agree": 1, "disagree": 0, "too_close_to_tell": 1}, "on_each_pair's_order": {"agree": 1, "disagree": 0}, "mean_difference": -0.095, "mean_absolute_difference_as_percent_of_the_mean_size": 29.7, "mean_absolute_difference_in_changes_between_members_as_percent_of_their_mean_size": 4.7}, "optB88-vdW against rev-vdW-DF2": {"on_each_member's_sign": {"agree": 2, "disagree": 0}, "on_each_pair's_order": {"agree": 1, "disagree": 0}, "mean_difference": 0.06, "mean_absolute_difference_as_percent_of_the_mean_size": 18.8, "mean_absolute_difference_in_changes_between_members_as_percent_of_their_mean_size": 3.1}, "RPBE against rev-vdW-DF2": {"on_each_member's_sign": {"agree": 2, "disagree": 0}, "on_each_pair's_order": {"agree": 1, "disagree": 0}, "mean_difference": 0.05, "mean_absolute_difference_as_percent_of_the_mean_size": 15.6, "mean_absolute_difference_in_changes_between_members_as_percent_of_their_mean_size": 3.1}}}, {"quantity": "the barrier, as the rise from the reactants to the highest of them, the top and the products, in eV", "methods_and_checks": ["Plane-wave PAW DFT. rev-vdW-DF2 made the structures and vibrations, from starts that learned potentials proposed, and r²SCAN+rVV10, optB88-vdW and RPBE are single points on those structures. optB88-vdW is close kin to rev-vdW-DF2, so their agreement shows little, and RPBE has no dispersion, so it binds large fragments too weakly. A star marks what is adsorbed. Each fragment is alone in its cell on a clean face, where a film that grows is crowded and rough. Energies are electronic, with no zero-point energy unless they say so. Against 15 barriers of small molecules on Ru, Rh, Ir and NiAl, derived from measurements (three are those of functionals that match molecular beams, one of them RPBE), the mean absolute error was 0.41 eV (46% of the mean size) in rev-vdW-DF2, 0.50 (55%) in r²SCAN+rVV10, 0.35 (39%) in optB88-vdW and 0.16 (18%) in RPBE. On average rev-vdW-DF2 put the 7 from the gas 0.56 eV (77%) too low, the 5 splittings on the surface 0.29 eV (31%) too low and the 3 recombinations 0.28 eV (22%) too high. In rev-vdW-DF2, 29 differences between them of over 0.2 eV (0.87 on average) were 58% off, and 86% had the right sign. So rev-vdW-DF2 missed our pass mark (0.2 eV and 25%, with differences under 50% off and 85% right in sign). RPBE met it. Trends between faces are barely tested. No measured case had a halogen, a precursor or a large ligand, or was on Mo or a silicide."], "members": [{"member": "CoAl(110)", "rev-vdW-DF2": 0.36, "r²SCAN+rVV10": 0.37, "optB88-vdW": 0.43, "RPBE": 0.42}, {"member": "Ru(10-11)", "rev-vdW-DF2": 0.74, "r²SCAN+rVV10": 0.72, "optB88-vdW": 0.77, "RPBE": 0.72}], "agreement": {"margin": 0.05, "all methods but RPBE": {"on_each_member's_sign": {"agree": 2, "disagree": 0}, "on_each_pair's_order": {"agree": 1, "disagree": 0}}, "all methods": {"on_each_member's_sign": {"agree": 2, "disagree": 0}, "on_each_pair's_order": {"agree": 1, "disagree": 0}}, "r²SCAN+rVV10 against rev-vdW-DF2": {"on_each_member's_sign": {"agree": 2, "disagree": 0}, "on_each_pair's_order": {"agree": 1, "disagree": 0}, "mean_difference": -0.005, "mean_absolute_difference_as_percent_of_the_mean_size": 2.7, "mean_absolute_difference_in_changes_between_members_as_percent_of_their_mean_size": 7.9}, "optB88-vdW against rev-vdW-DF2": {"on_each_member's_sign": {"agree": 2, "disagree": 0}, "on_each_pair's_order": {"agree": 1, "disagree": 0}, "mean_difference": 0.05, "mean_absolute_difference_as_percent_of_the_mean_size": 9.1, "mean_absolute_difference_in_changes_between_members_as_percent_of_their_mean_size": 10.5}, "RPBE against rev-vdW-DF2": {"on_each_member's_sign": {"agree": 2, "disagree": 0}, "on_each_pair's_order": {"agree": 1, "disagree": 0}, "mean_difference": 0.02, "mean_absolute_difference_as_percent_of_the_mean_size": 7.3, "mean_absolute_difference_in_changes_between_members_as_percent_of_their_mean_size": 21.1}}}]}